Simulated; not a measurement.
{"what": "Modifying a surface, as before an etch: added HCl, on bare Ge(100), with buckled dimers (p(2×2))", "coverage": "4 HCl molecules in the cell, which is 3.1 per nm², or 1/2 for each (1×1) cell of the unreconstructed face", "series": "The coverage changes, through 1, 2, 4, 6 and 8 in the cell.", "method": "Plane-wave PAW DFT in our DFT code, with a smooth cutoff centred on 570 eV, a Γ-centred 3×3 mesh, a dipole correction, and Gaussian smearing of 0.02 eV, extrapolated to zero. Slabs and gases were relaxed in r²SCAN+rVV10. RPBE, rev-vdW-DF2 and HSE06 are single points on the r²SCAN+rVV10 structures and lattice, and of those only rev-vdW-DF2 has dispersion. The cell keeps the untreated lattice, so a modified layer can be strained. Energies have no zero-point, thermal or spin–orbit terms, and none is a barrier. Each slab's energy had a search for lower electronic states, spin-polarised ones included (a lighter one in HSE06). Each gas is the lowest of a few shapes, in each functional's own lowest spin, which needn't be the measured ground state.", "starting_surface": "Ge₅₆H₁₆, over 128.0 Å². The slab was cut from the bulk crystal, with 7 atomic layers and an H-capped back. The lowest 2 layers and their H are held. The p(2×2) buckling stands in for the real face's closely related c(4×2).", "search": "Basin hopping with short anneals, on the learned potentials PET-MAD-XS and PET-MAD-S (1.6), which have no spin, tried 10,538 structures, with the added atoms on the surface, in its bonds and beneath it. The lowest structures on like materials, from other starting surfaces and with other added elements were also tried here, first on a learned potential. The surface's own atoms could move, but none was added or lost. A structure didn't count if a molecule had come off (but for a hydride that hydrogen bonds hold), if two like added atoms had bonded, if one lay among the held atoms, or if it stood over 6 Å above the starting top. DFT calculated 16 of them and relaxed 12, with PET-MAD-S choosing the optimiser's steps. The lowest in this cell needn't be the real surface's form, nor one that it can reach.", "known_errors": "This kind's check against measurements passed for structures, and missed for energies and levels. In r²SCAN+rVV10, 25 bond lengths of adatoms on metals, Si and Ge were off by a mean 1.3% (0.03 Å), and the commonest site was right in all 30 layers, though for I on Ni(100) the lowest structure was a rebuilt one, and not the measured overlayer. It overbound H, O, Cl and I on metals by a mean 12% of the bond to the free atom (0.41 eV in 14 cases, against a mark of 8%), and by 28% in the four with a halogen. On those 14, rev-vdW-DF2 erred by 12% and RPBE by 5%. They take the lowest calculated coverage, which can be below the measured one. In r²SCAN+rVV10, eight changes of a work function, ionisation energy or electron affinity were off by a mean 38% (0.51 eV, against a mark of 25%), and 11 of 12 measured signs were right. The largest error was 87% (2.6 eV), for O on diamond, where the search found a rebuilt layer that the real surface needn't have. No binding energy was checked on a semiconductor. Against nine measured enthalpies of reactions among main-group gases, the bare electronic energies were off by a mean 2% (0.16 eV) in r²SCAN+rVV10, 8% in RPBE, 5% in rev-vdW-DF2 and 2% in HSE06. Against four of tungsten's fluorides, which also lack spin–orbit coupling, r²SCAN+rVV10 overbound by a mean 7% (0.9 eV). Removal energies haven't been checked against measurements, and aren't etch rates. They can jump by several eV between coverages, with how well the hole heals. Of about 1,600 whose remaining atoms another calculation also reached, a fifth were over 10% lower with the rest in its lowest known form. RPBE's removal energies can be far below the others'. In one test each on Si, TiN and HfO₂, relaxing the slabs in RPBE at its own volume raised them by 1, 5 and 19% (up to 0.65 eV), which closed under a fifth of that difference. A second search, twice as hard and from another seed, ended over 0.05 eV a cell above or below the first in 3 of 78 plain overlayers, and in 33 of 76 rebuilt layers. Those 33 differed by a median 3% of the mean reaction energy (0.04 eV), and four by over 10%. On the same structures and one k-point, VASP differed from our DFT code by a mean 0.7% in both 173 reaction energies (0.01 eV) and 100 removal energies (0.03 eV).", "lowest_structure_in_r²SCAN+rVV10": "The added atoms lie on the surface, and break none of its back bonds. Still whole: 0 of the 4 HCl.", "reaction_energies_eV (negative is downhill)": [{"reaction": "HCl(g) → HCl(surface, split or whole)", "mean_from_the_starting_surface": {"r²SCAN+rVV10": -2.0, "RPBE": -1.3, "rev-vdW-DF2": -1.6, "HSE06": -1.79}, "methods_on_its_sign": "they agree", "mean_from_2_to_4_in_the_cell": {"r²SCAN+rVV10": -2.03, "RPBE": -1.3, "rev-vdW-DF2": -1.61, "HSE06": -1.82}}], "taking_off_an_atom": {"about": "The energy to take one atom of the surface into the gas, alone or with ligands from within 5 Å. PET-MAD-S ranked up to 12 unlike atoms that have enough within that reach, mostly with only their own and the nearest others, and DFT relaxed what the easiest of those left behind. That had no further search, so each value is an upper bound on its reaction's energy in this cell. A lone atom was taken from a modified site. Bonds and moves are net changes, since a like atom can drop into the hole. Only these products were tried.", "from_this_surface": [{"leaves_as": "GeCl(g)", "its_unpaired_electrons_in_r²SCAN+rVV10": 1, "energy_eV": {"r²SCAN+rVV10": 5.08, "RPBE": 3.68, "rev-vdW-DF2": 4.34, "HSE06": 4.83}, "methods_on_the_sign": "they agree", "bonds_cut": {"Ge–Ge": 3}, "its_ligands": "It had 1 of its 1 ligand already.", "atoms_tried": 3, "largest_move_of_the_rest_Å": 1.38}, {"leaves_as": "GeCl₂(g)", "its_unpaired_electrons_in_r²SCAN+rVV10": 0, "energy_eV": {"r²SCAN+rVV10": 4.43, "RPBE": 2.96, "rev-vdW-DF2": 3.63, "HSE06": 4.07}, "methods_on_the_sign": "they agree", "bonds_cut": {"Ge–Ge": 3, "Ge–H": 1, "Ge–Cl": 2}, "net_bonds_gained_by_the_rest": {"Ge–H": 1}, "its_ligands": "It had none of its 2 ligands, and took 2 from other atoms.", "atoms_tried": 1, "largest_move_of_the_rest_Å": 2.03, "doubts": ["Some of these results are doubtful; see the notes after them."], "with_the_rest_in_its_lowest_known_form": {"about": "Another calculation reached a lower structure of the remaining atoms, from another starting surface on the same held atoms. Getting there from this one may take several hops, which weren't calculated.", "energy_eV": {"r²SCAN+rVV10": 4.16, "RPBE": 2.64, "rev-vdW-DF2": 3.25, "HSE06": 3.72}}, "notes_on_the_results": {"doubts": ["In rev-vdW-DF2 the program warned of: uncompensated moments."]}}], "from_the_starting_surface": [{"leaves_as": "Ge(g)", "its_unpaired_electrons_in_r²SCAN+rVV10": 2, "energy_eV": {"r²SCAN+rVV10": 5.17, "RPBE": 4.04, "rev-vdW-DF2": 4.58, "HSE06": 4.93}, "methods_on_the_sign": "they agree", "bonds_cut": {"Ge–Ge": 3}, "atoms_tried": 4, "largest_move_of_the_rest_Å": 0.74}]}, "the_modified_layer": {"about": "All in r²SCAN+rVV10, as means over each group. For the surface's own atoms, two numbers are the values before and after the modification. Bonds are judged by distance. A back bond joins two of the starting surface's atoms, other than H and terminal groups, and counts as broken once it's 25% longer or another atom has gone into it. ICOHP (more negative for a stronger covalent bond, and not a bond energy) and the bond order ICOBI come from our DFT code's own, still provisional projection, and compare only between bonds of the same elements. Bader's charges are left out where their basins are in doubt. Löwdin's depend on the projection, and show only trends.", "added_atoms": [{"atoms": "4 Cl, bonded to 1 Ge", "height_over_those_Å": 2.03, "Bader_charge_e": -0.55, "Löwdin_charge_e": -0.24, "Cl–Ge": {"length_Å": 2.177, "ICOHP_eV": -6.21, "ICOBI": 0.87}}, {"atoms": "4 H, bonded to 1 Ge", "height_over_those_Å": 1.44, "Bader_charge_e": -0.26, "Löwdin_charge_e": 0.02, "H–Ge": {"length_Å": 1.53, "ICOHP_eV": -6.13, "ICOBI": 0.93}}], "lowest_and_highest_added_atom_over_the_starting_top_Å": [1.06, 1.56], "mean_distance_to_the_nearest_like_added_atom_Å": {"H": 5.35, "Cl": 5.62}, "the_surface's_atoms": [{"atoms": "4 Ge, bonded to 1 Cl of the added atoms", "rise_Å": -0.46, "Bader_charge_e": [0.1, 0.48], "change_of_Löwdin_charge_e": 0.41, "back_bonds_an_atom": {"before": 3.0, "kept": 3.0}, "kept_back_bonds": {"to": "Ge", "length_Å": [2.529, 2.469], "ICOHP_eV": [-4.59, -5.04], "ICOBI": [0.875, 0.856]}}, {"atoms": "4 Ge, bonded to 1 H of the added atoms", "rise_Å": 0.45, "Bader_charge_e": [0.03, 0.34], "change_of_Löwdin_charge_e": -0.08, "back_bonds_an_atom": {"before": 3.0, "kept": 3.0}, "kept_back_bonds": {"to": "Ge", "length_Å": [2.471, 2.464], "ICOHP_eV": [-5.13, -5.08], "ICOBI": [0.932, 0.883]}}], "broken_back_bonds_in_the_cell": 0}, "levels_eV": {"about": "The edges are the highest filled and lowest empty levels on the mesh, from the vacuum over the top face. The whole slab's are often states of its untreated back. They are a thin slab's, which may be surface states, and aren't the bulk's ionisation energy or electron affinity.", "edges": {"r²SCAN+rVV10": {"before": {"whole_slab": [-4.97, -4.65]}, "after": {"whole_slab": [-5.94, -4.54]}}, "HSE06": {"before": {"whole_slab": [-5.07, -4.41]}, "after": {"whole_slab": [-6.16, -4.38]}}}, "rise_of_the_vacuum_level_over_the_held_atoms'_potential": {"r²SCAN+rVV10": 0.84, "RPBE": 0.93, "rev-vdW-DF2": 0.92, "HSE06": 0.95}}, "other_structures": {"others_that_r²SCAN+rVV10_relaxed_to_within_0.01_to_0.2_eV_a_cell": 3}, "structure": {"about": "Relaxed in r²SCAN+rVV10, in Cartesian Å, and without its 48 deepest atoms.", "cell": [[11.313, 0.0, 0.0], [0.0, 11.313, 0.0], [0.0, 0.0, 29.0]], "added": ["Cl 8.50 2.81 13.24", "Cl 8.47 8.51 13.24", "Cl 2.81 2.85 13.24", "Cl 2.85 8.47 13.24", "H 0.16 11.16 12.74", "H 5.81 5.50 12.74", "H 5.50 0.16 12.74", "H 11.16 5.82 12.74"], "others": ["Ge 6.17 5.15 11.29", "Ge 0.51 10.80 11.29", "Ge 5.14 0.52 11.29", "Ge 10.80 6.17 11.29", "Ge 7.94 3.37 11.21", "Ge 9.03 7.94 11.21", "Ge 2.28 9.03 11.21", "Ge 3.37 2.29 11.21", "Ge 7.13 6.98 10.00", "Ge 1.47 1.32 10.00", "Ge 9.84 4.34 10.00", "Ge 4.18 9.99 10.00", "Ge 4.33 4.19 10.00", "Ge 9.99 9.84 10.00", "Ge 1.32 7.13 10.00", "Ge 6.98 1.47 10.00", "Ge 0.00 2.83 8.70", "Ge 5.66 8.49 8.70", "Ge 2.83 5.66 8.70", "Ge 8.49 0.00 8.70", "Ge 8.49 5.66 8.45", "Ge 2.83 0.00 8.45", "Ge 5.66 2.83 8.45", "Ge 0.00 8.49 8.45"]}, "run_times": ["r²SCAN+rVV10 relaxation of the starting surface in our DFT code, with other functionals' single points (72 atoms): 644 s on 16 vCPUs (AMD EPYC).", "r²SCAN+rVV10 relaxations of a gas in our DFT code, with other functionals' single points, 4 runs (1 to 3 atoms): 291 to 471 s each on 8 vCPUs (AMD EPYC).", "r²SCAN+rVV10 relaxations with the treatment undone, in our DFT code (72 atoms): 435 s on 16 vCPUs (Intel Xeon 6975P-C).", "r²SCAN+rVV10 relaxations of the surfaces that products leave behind, in our DFT code, with other functionals' single points, 2 runs (71 to 77 atoms): 2,861 to 4,010 s each on 16 vCPUs (AMD EPYC).", "HSE06 single points in our DFT code, from r²SCAN+rVV10's states, 2 runs (71 to 80 atoms): 127 to 132 s each on one H200.", "basin hopping on the learned potentials PET-MAD-XS and PET-MAD-S (1.6), 2 runs (80 atoms): 725 to 1,241 s each on 16 vCPUs (AMD EPYC, Intel Xeon).", "r²SCAN+rVV10 relaxations of a coverage's candidates in our DFT code, with other functionals' single points (80 atoms): 1,504 s on 16 vCPUs (AMD EPYC).", "relaxations with a learned potential, and not DFT, 2 runs (80 atoms): 1 s each on one shared H100.", "a look for atoms to remove, on the learned potential PET-MAD-S (1.6): 42 s on 16 vCPUs (Intel Xeon)."]}